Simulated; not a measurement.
{"formula": "Li5ReO6", "space_group": "C2/m", "property": "point defect", "of": {"defect": "C on O's site", "site": ["O", "4i", 0.2717, 0, 0.7266]}, "method": {"name": "r²SCAN supercell at one k-point, searched from several starting structures in PBEsol, corrected for its size, and set against HSE06's band edges", "program": "VASP 6.6.1, with our DFT code for the band edges and the permittivity, and pydefect 0.10.1 for the correction", "known_error": "Twenty-four acceptors' levels were 0.26 eV from measured ones on average, and mostly too deep; formation energies were 0.5 eV off for Schottky and Frenkel pairs, nearly all in halides, and a like calculation of neutral oxygen vacancies was 0.8 eV off."}, "notes": ["The band edges are HSE06's, by our DFT code, 3.6 eV apart. Aligned by the mean electrostatic potential, HSE06's valence-band top lies 0.75 eV below r²SCAN's, and its conduction-band bottom 0.28 eV above r²SCAN's, whose gap is 2.57 eV with the supercell's settings. These values leave out spin–orbit coupling, which narrows the ground state's gap by 0.08 eV. Unless it is said below, a deep level stays put while those edges move, so its depth changes by that edge's shift.", "The remaining notes are on the crystal's structure and ground state.", "The gap in r²SCAN is typically 20 to 30% too narrow, by our tests."], "caution": "Some of these results are doubtful; see the notes after them.", "values": {"stable_charges": null, "transition_levels": null, "formation_energy_with_fermi_level_at_valence_band_top_eV": null, "formation_energy_with_fermi_level_in_mid_gap_eV": null}, "structure": {"cell": {"a": 5.029, "b": 8.676, "c": 4.997, "beta": 110.03}, "sites": [["Li", "2a", 0, 0, 0], ["Li", "4g", 0, 0.3233, 0], ["Li", "4h", 0, 0.1663, 0.5], ["Re", "2d", 0, 0.5, 0.5], ["O", "4i", 0.2717, 0, 0.7266], ["O", "8j", 0.2304, 0.3468, 0.734]], "relaxed_in": "r²SCAN", "starting_structure": "a measured one from the Crystallography Open Database"}, "ground_state": {"method": "r²SCAN", "program": "our DFT code", "energy_above_hull_meV_per_atom": 0, "magnetic_order": "none"}, "notes_on_the_results": {"notes": ["Charges from +4 to −2 were calculated, in a supercell of 96 atoms whose images lie 10.0 Å apart. There, at one mean-value k-point, away from Γ, VASP relaxed 24 defect structures with PBEsol, and then, with r²SCAN, the best at each charge that the defect held. A relaxation stops, often at its first step in the second functional, once it is predicted to gain under 4 meV more in the first or 8 meV in the second, and that gain is counted. One that runs out of steps may have up to 50 meV left. The size correction (after Kumagai and Oba) uses a static permittivity of 18 to 25 by axis. Of two sites it is on the one that is lowest at a charge of −2, by 0.02 eV in PBEsol. Its other charges were started only there, and on another site its levels may differ.", "The defect's levels aren't settled, since at a charge of +3 a run didn't finish or didn't settle.", "The study goes on without counting those runs of the defect, so none of the numbers below is settled. As the Fermi level rises through the gap, the defect's charge goes from +4 to +3, then 0, then −2. (+4/+3) lies 1.83 eV above the valence-band top and 1.77 eV below the conduction-band bottom. (+3/0) lies 2.96 eV above the valence-band top and 0.64 eV below the conduction-band bottom. It takes more than one electron at once (negative U), and there the charge +2 lies 0.06 eV higher and +1 lies 0.10 eV higher. (0/−2) lies 3.37 eV above the valence-band top and 0.23 eV below the conduction-band bottom. It takes more than one electron at once (negative U), and there the charge −1 lies 0.36 eV higher.", "At a charge of −2, it has 1 Re at 1.76 Å and 5 Li at 2.12 to 2.16 Å, where O had 1 Re at 1.87 Å and 5 Li at 2.04 to 2.24 Å. At a charge of 0, it has 1 O at 1.33 Å, 1 Re at 1.86 Å and 2 Li at 2.05 Å, where O had 1 Re at 1.87 Å and 5 Li at 2.04 to 2.24 Å (of which 3 Li are now 2.64 to 2.73 Å away), and lies 0.8 Å off the site, and one O atom has moved 0.8 Å towards the defect's site. At a charge of +3, with one unpaired electron and 61% of the atoms' spin on one Re, it has 2 O at 1.27 to 1.29 Å, 1 Re at 2.02 Å and 1 Li at 2.19 Å, where O had 1 Re at 1.87 Å and 5 Li at 2.04 to 2.24 Å (of which 4 Li are now 2.62 to 3.87 Å away), and lies 1.8 Å off the site, and one O atom has moved 0.9 Å towards the defect's site. At a charge of +4, it has 2 O at 1.26 Å, 1 Re at 2.06 Å and 1 Li at 2.17 Å, where O had 1 Re at 1.87 Å and 5 Li at 2.04 to 2.24 Å (of which 4 Li are now 2.61 to 3.98 Å away), and lies 1.8 Å off the site, and one O atom has moved 1.0 Å towards the defect's site.", "Formation energy, not settled: 0.41 eV with the Fermi level in mid-gap (−6.79 eV at the valence-band top and 3.44 eV at the conduction-band bottom), under the conditions of growth that favour the defect most, with chemical potentials, counted from the elements at 0 K, of −0.05 eV for C and −3.08 eV for O, in equilibrium with solid Li₂O from the Materials Project, solid Re₂C from the Materials Project and solid Li₂CO₃ from the Materials Project. Where the energy is below zero, the defect would form until it had moved the Fermi level.", "At a charge of +3 the defect can capture a hole from the valence-band top, which frees 1.83 eV. Its luminescence isn't settled, since its levels aren't, so these numbers are only for information. The atoms then rearrange, by 16.0 amu^½ Å in mass-weighted distance, and give 0.56 eV to phonons, so the emission peaks at 1.27 eV. Of that relaxation, 0.12 eV is the correction for the cell's size, mostly for the ions' polarisation beyond it. The motion and its forces are only those within the cell. An atom moves by 1.5 Å or more, so that distance is too long if a like site lies nearer. By the forces that set off that motion, the phonons' mean energy is 107 meV, and so the Huang–Rhys factor is 5.2. That makes the band 0.58 eV wide at half its height in the cold, and 0.58 eV at 300 K. The two states' parabolas cross 0.72 eV up, which is the classical barrier to capture without light. Any error in HSE06's gap passes into these energies.", "At a charge of +3 at least one starting structure didn't settle, or rearranged the whole cell, and is left out. That near the conduction-band bottom, and at so high a charge, (0/−2) may not lie in the gap at all, given the error of the correction for the cell's size. Not every starting structure settled in the search for a distortion that traps an electron at a charge of +2, so a lower state at a charge of +1 may have been missed.", "No charge more positive than +4 was calculated, though it may reach one, so a level may be missing, and the formation energy too high. Only the nearest neighbours are listed, so longer bonds may be left out."]}, "run_times": {"this_property": ["Our DFT code, r²SCAN single point (12 atoms, 100 k-points): 5 s on 4 vCPUs (AMD EPYC).", "Our DFT code, HSE06 single point with band energies (12 atoms, 100 k-points, bands at 6 k-points): 57 s on 16 vCPUs (Intel Xeon).", "Our DFT code, r²SCAN single point with band energies (12 atoms, 6×6×6 k-mesh, bands at 4 k-points): 5 s on 4 vCPUs (AMD EPYC).", "Our DFT code, r²SCAN DFPT Γ-point phonons, permittivity and Born charges with their ground state (12 atoms, 135 k-points, further k-points of its own for the field's response): 17 s on 16 vCPUs (AMD EPYC).", "pydefect, finite-size charge corrections, 28 runs: 2 to 3 s each on 4 vCPUs (AMD EPYC), summing to 73 s.", "Its runs, timed or not, include those on the perfect crystal, and any on an element, but not those behind its hull of competing phases."]}}